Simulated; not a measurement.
{"formula": "CoV2O6", "space_group": "P2_1/c", "property": "band gap and magnetic moments under pressure", "method": {"name": "r²SCAN+U (U = 2.3 eV on Co and 1 eV on V), from cells of slightly less and more volume with the shape and atoms relaxed, at 0 K", "program": "dft", "known_error": "In our tests of r²SCAN on nine mostly stiff crystals without moments, the gap's dE/d ln V was on average 1.0 eV from the measured one and its dE/dP 7 meV per GPa, though a soft crystal's error per GPa can be many times that, and those tests say nothing of a magnet's slopes."}, "notes": ["The remaining notes are on the crystal's structure and ground state.", "In our tests on oxides, the gap in r²SCAN with a U missed measured ones by 0.5 eV on average, and was about as often too wide as too narrow.", "r²SCAN+U can choose the wrong magnetic order, or give one to a crystal that really has none."], "caution": "The crystal's structure or ground state is in some doubt; see the notes after the results.", "structure": {"cell": {"a": 4.639, "b": 4.624, "c": 9.756, "beta": 117.61}, "sites": [["Co", "2a", 0, 0, 0], ["V", "4e", 0.3319, 0.0746, 0.3307], ["O", "4e", 0.0093, 0.7135, 0.3172], ["O", "4e", 0.3203, 0.1959, 0.496], ["O", "4e", 0.3776, 0.7037, 0.6784]], "relaxed_in": "r²SCAN+U (U = 2.3 eV on Co and 1 eV on V)", "starting_structure": "a guess, made by putting other elements into another crystal's structure, and relaxing or resizing it with learned potentials"}, "values": {"gap_slope_with_pressure_meV_per_GPa": -21.1, "gap_slope_with_log_volume_eV": 2.46, "least_direct_gap_slope_with_log_volume_eV": 2.47, "log_moment_slope_with_log_volume": 0.09, "hydrostatic_bulk_modulus_GPa": 117}, "ground_state": {"method": "r²SCAN+U", "program": "dft", "energy_above_hull_meV_per_atom": 32, "band_gap_eV": 1.85, "magnetic_order": "antiferromagnetic"}, "notes_on_the_results": {"notes": ["With 2% less and more volume (steps of 0.02 in ln V), and the shape and atoms relaxed, in the same magnetic order, the pressure changes by +2.55 and −2.12 GPa, which is a bulk modulus of 117 GPa. Each 1% of volume changes a by 0.32%, b by 0.51% and c by 0.15%, and the angles too.", "The r²SCAN+U gap changes by −48 meV when squeezed and by +50 meV when stretched, so dE/d ln V is 2.46 eV and dE/dP is −21.1 meV per GPa.", "The least direct gap changes by −51 meV when squeezed and by +48 meV when stretched, so its dE/d ln V is 2.47 eV and its dE/dP is −21.2 meV per GPa.", "The integral of the spin density's size, which is 0.33 μB per atom, changes by −0.20% when squeezed and by +0.16% when stretched, so d ln m/d ln V is 0.09.", "The remaining notes are on the crystal's structure and ground state.", "The crystal lies 32 meV per atom above another structure of this formula, one from the Materials Project in space group C2/m.", "Another structure of this formula, a measured one (COD 2002873) in space group P-1, lies 29 meV per atom below the crystal."]}, "run_times": {"this_property": ["r²SCAN+U relaxation in a fixed cell, 7 runs (36 atoms, 112 k-points, spin-polarised): from 1.8 min (5 steps) to 3.5 min (6 steps) on 16 vCPUs (Intel Xeon), summing to 20 min.", "r²SCAN+U single point with band energies, 3 runs (36 atoms, 112 k-points, spin-polarised): from 64 s (bands at 49 k-points) to 2.0 min (bands at 69 k-points) on 16 vCPUs (Intel Xeon), summing to 4.2 min.", "Together these used 6.5 vCPU-hours."]}}